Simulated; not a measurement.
{"formula": "Sr2Ge2Si", "space_group": "C2/m", "property": "optical response and colour of a metal", "method": {"name": "r²SCAN", "program": "dft", "known_error": "In our tests on 21 metals, its reflectance near 633 nm missed the measured one by 4 percentage points in the median, but by 19 to 28 in copper, TiN and AuAl₂, and in an earlier test by 38 in VN."}, "notes": ["The spectrum is that of independent particles, without local fields or spin–orbit coupling. The free electrons' damping isn't calculated, but taken as 0.1 eV. The transitions between bands are smeared by 0.1 eV, and their lifetimes, which would smooth peaks and dips, are left out.", "A reflectance is a flat surface's at normal incidence, and the colour is that of its mirror reflection in daylight. They and ε are means over polarisations. The film is free-standing and has that mean ε, and the sunlight is AM1.5G. The sphere is far smaller than the wavelength, and a value for a range is a mean over photon energy. The dip is the lowest clear local minimum from 390 to 750 nm, and its place is only rough.", "The lowest plasmon is taken as the first energy at which ε₁ rises through zero with an ε₂ under 2, or under 5 if that zero is sharp. The strongest peak of energy loss can lie far higher. Over 8 eV ε₁ often grazes zero, so the plasmon can be many eV wide, and another zero could have counted. Its energy hasn't been tested against measurement."], "values": {"unscreened_plasma_energy_of_free_electrons_eV": 2.26, "least_unscreened_plasma_energy_over_polarisations_eV": 1.57, "polarisation_of_plasmon_and_onset": "in the direction in which the crystal conducts best", "lowest_plasmon_eV": 12.7, "interband_onset_eV": null, "reflectance_percent": {"450 nm": 42, "550 nm": 39, "633 nm": 39, "650 nm": 39}, "permittivity_at_633_nm": {"ε1": 6.9, "ε2": 12}, "dip_in_reflectance": {"wavelength_nm": 700, "reflectance_percent": 37}, "interband_ε2": {"0.5 eV": 25, "0.75 eV": 28, "1 eV": 23, "1.25 eV": 18, "1.5 eV": 11, "2 eV": 12, "3 eV": 13, "5 eV": 6.8}, "colour_CIELAB": {"L*": 69, "a*": 1, "b*": -3, "C*": 3}, "sunlight_absorbed_by_an_opaque_piece_percent": 55, "daylight_through_a_10_nm_film_percent": 35, "width_of_hyperbolic_range_eV": 0.0, "absorption_of_a_small_sphere_in_water_um2_per_um3": {"400 to 700 nm": 13, "700 to 1350 nm": 7.3}, "mean_interband_ε2_from_800_to_2500_nm": 21}, "structure": {"cell": {"a": 11.973, "b": 4.509, "c": 10.625, "beta": 114.36}, "sites": [["Sr", "4i", 0.1076, 0, 0.4088], ["Sr", "4i", 0.2803, 0, 0.8474], ["Ge", "4i", 0.0613, 0, 0.9293], ["Ge", "4i", 0.3956, 0, 0.3818], ["Si", "4i", 0.4707, 0, 0.1985]], "relaxed_in": "r²SCAN", "starting_structure": "a calculated one from the Alexandria database"}, "ground_state": {"method": "r²SCAN", "program": "dft", "energy_above_hull_meV_per_atom": 55, "magnetic_order": "none"}, "notes_on_the_results": {"notes": ["The free electrons' plasma energy is 2.26 eV (3.0 along b, 1.9 at 12° from a and 1.6 at 36° from c). The plasmon is given for light polarised in the direction in which the crystal conducts best. That polarisation's ε₁ first rises through zero at 0.57 eV, but with an ε₂ of 46 that is too damped to count as a plasmon. The lowest zero that is sharp, or has little loss, is the plasmon at 12.70 eV.", "Up to 8 eV, the mean ε₂ of the transitions between bands has a local peak of 15 at 3.5 eV. For light polarised in the direction in which the crystal conducts best, the ε₂ of the transitions between bands is already over 1 at 0.3 eV, the lowest energy that is looked at, so no onset is given. A clear window, in which it stays under 1 just above the plasmon, is looked for only where the plasmon lies under 5 eV.", "At 633 nm, by axis, ε is 4.5 + 10i along b, 5.8 + 10i at 57° from a and 10 + 17i at 32° from c. Depending on the polarisation, the reflectance runs from 33 to 47%, a contrast of 14 points.", "Between 0.5 and 5 eV, a small sphere of it in water absorbs with its most prominent peak at 1.67 eV, where its cross-section for each volume is 12 μm² per μm³ and ε is −1.6 + 7.6i for the polarisation that absorbs most. By 5 eV that cross-section has risen further, to 75. The sphere's plasmon needs ε₁ near −3.5 and a small ε₂.", "From 3.44 eV to 4.99 eV, ε₁ is negative for one polarisation and positive for another, and that is the widest of several such stretches. But to count as hyperbolic it has to be larger in size than ε₂ in both, and no such range is 0.05 eV wide. Within that stretch it comes nearest at 3.62 eV, where ε is −2.7 + 15i at 9° from c and 2.6 + 14i nearly perpendicular to the bc plane."]}, "run_times": {"this_property": ["r²SCAN single point with independent-particle optics (10 atoms, 240 k-points, 120-point k-mesh for the optics, 145 bands, k·p interpolation between the k-points): 31 s on 16 vCPUs (AMD EPYC)."]}}